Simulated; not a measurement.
{"formula": "Ca4GeN4", "space_group": "P2_1/c", "property": "point defect", "of": {"defect": "La on Ca's site", "site": ["Ca", "4e", 0.0476, 0.0766, 0.3793]}, "method": {"name": "r²SCAN supercell at one k-point, searched from several starting structures in PBEsol, corrected for its size, and set against HSE06's band edges", "program": "VASP 6.6.1, with our DFT code for the band edges and the permittivity, and pydefect 0.10.1 for the correction"}, "notes": ["The remaining notes are on the crystal's structure and ground state.", "The gap in r²SCAN is typically 20 to 30% too narrow, by our tests."], "caution": "Some of these results are doubtful; see the notes after them.", "values": {"host_band_gap_eV": 2.46, "stable_charges": [1, 0], "transition_levels": [{"charges": "+1/0", "above_valence_band_eV": 2.43, "below_conduction_band_eV": 0.02, "kind": "shallow donor"}], "formation_energy_with_fermi_level_at_valence_band_top_eV": {"+1": -1.39, "0": 1.04}, "formation_energy_with_fermi_level_in_mid_gap_eV": -0.16, "growth_for_these_energies": {"favours_the_defect": "most", "chemical_potentials_from_elements_at_0_K_eV": {"La": -1.78, "Ca": -0.74}, "in_equilibrium_with": ["solid Ca₃GeN₃ from OQMD", "solid LaN from our own calculations"]}}, "structure": {"cell": {"a": 9.232, "b": 6.027, "c": 11.107, "beta": 116.35}, "sites": [["Ca", "4e", 0.0476, 0.0766, 0.3793], ["Ca", "4e", 0.155, 0.0837, 0.1547], ["Ca", "4e", 0.3533, 0.656, 0.2303], ["Ca", "4e", 0.4222, 0.2443, 0.4557], ["Ge", "4e", 0.2304, 0.6405, 0.4473], ["N", "4e", 0.0884, 0.7466, 0.5144], ["N", "4e", 0.1643, 0.0846, 0.8135], ["N", "4e", 0.3024, 0.612, 0.8839], ["N", "4e", 0.4036, 0.5188, 0.6096]], "relaxed_in": "r²SCAN", "starting_structure": "a measured one from the Crystallography Open Database"}, "ground_state": {"method": "r²SCAN", "program": "our DFT code", "energy_above_hull_meV_per_atom": 0, "magnetic_order": "none"}, "notes_on_the_results": {"notes": ["Charges from +1 to −1 were calculated, in a supercell of 72 atoms whose images lie 11.0 Å apart. There, at one mean-value k-point, away from Γ, VASP relaxed twelve defect structures with PBEsol, and then, with r²SCAN, the best at each charge that the defect held. A relaxation stops, often at its first step in the second functional, once it is predicted to gain under 4 meV more in the first or 8 meV in the second, and that gain is counted. One that runs out of steps may have up to 50 meV left. The size correction (after Kumagai and Oba) uses a static permittivity of 13.9 to 17.0 by axis. Of three sites it is on the one that is lowest at a charge of +1, by 0.08 and 0.44 eV in PBEsol. Its other charges were started only there, and on another site its levels may differ. Of the four sites that Ca has, only three were calculated.", "Aligned by the mean electrostatic potential, HSE06's valence-band top lies 0.52 eV below r²SCAN's, and its conduction-band bottom 0.10 eV above r²SCAN's, whose gap is 1.84 eV with the supercell's settings. Unless it is said below, a deep level stays put while those edges move, so its depth changes by that edge's shift.", "The level (+1/0) is shallow: no deeper state of its electron was found by a search that began in PBEsol, and a hydrogen-like model with a calculated band mass of 0.39 free-electron masses binds it by roughly 0.024 eV.", "At a charge of +1, it has 5 N at 2.35 to 2.61 Å, where Ca had 5 N at 2.33 to 2.59 Å.", "Where La has a partly filled d or f shell, its levels are less sure, since r²SCAN misplaces such a shell. At a charge of −1 the extra electrons spread widely from each of the search's usual starting structures that settled in PBEsol, whose conduction band lies too low. So four distorted starting structures were relaxed again at a k-point where that band lies 0.43 eV higher. None gave a settled structure with those electrons localised in the gap. A DX centre isn't ruled out.", "N₂ is taken as no richer than at 1000 K and 1 bar, and all else is at 0 K. With the Fermi level less than 1.39 eV above the valence-band top its energy is below zero, so it would form until it had pushed the Fermi level back.", "Only the nearest neighbours are listed, so longer bonds may be left out. HSE06 often makes so wide a gap too narrow, by a few tenths of an eV or, in the widest, by over 2 eV, so levels may lie further from one edge or both than is given, and one just inside the true gap may be missed. The edges' error also passes into the formation energies of charged states, and of those with a shallow or localised carrier."], "on_the_method": {"known_error": "Twenty donors' levels were 0.15 eV from measured ones on average, but the seven deeper than 0.1 eV were 0.4 off and the worst 1.4; formation energies were 0.5 eV off for Schottky and Frenkel pairs, nearly all in halides, and a like calculation of neutral oxygen vacancies was 0.8 eV off."}}, "run_times": {"this_property": ["Our DFT code, r²SCAN single point (36 atoms, 16 k-points): 25 s on 4 vCPUs (Intel Xeon 6975P-C).", "Our DFT code, HSE06 single point (36 atoms, 16 k-points): 2.5 min on 32 vCPUs (Intel Xeon).", "Our DFT code, r²SCAN single point with band energies (36 atoms, 50 k-points, bands at 4 k-points): 47 s on 4 vCPUs (Intel Xeon 6975P-C).", "Our DFT code, r²SCAN DFPT Γ-point phonons, permittivity and Born charges with their ground state (36 atoms, 36 k-points, further k-points of its own for the field's response): 10 s on one H100 GPU.", "pydefect, finite-size charge corrections, 11 runs: 2 to 3 s each on 4 vCPUs (AMD EPYC), summing to 29 s.", "Its runs, timed or not, include those on the perfect crystal, and any on an element, but not those behind its hull of competing phases."]}}